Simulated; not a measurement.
{"molecule": "GeMe3(SiCl3)", "what": "The cross section and rate for the ionisation of trimethyl(trichlorosilyl)germane by electrons, with its polarisability, in the gas", "formula": "C3H9Cl3GeSi", "ligands": {"Me": "methyl", "SiCl3": "trichlorosilyl"}, "about": "Each species is calculated as one molecule in vacuum, in its lowest form found. Molecules are chosen to fill series, and some have never been made.", "series": ["The ions of GeMe3X, in the gas"], "method": {"structure": "The lowest form found of the neutral, a singlet, from starts that the learned potential OrbMol-v2 proposed. It was relaxed in ωB97X-D3(BJ), in PySCF.", "cross_section": "The binary-encounter-Bethe (BEB) model of Kim and Rudd (Phys. Rev. A 50, 3954), a formula with no fitted constant, on the binding and kinetic energies of Hartree–Fock orbitals from PySCF 2.15.1. Those are in def2-TZVP. The level with the largest share (94%) of the orbital that ωB97X-D3(BJ)'s ion lacks is moved to ωB97M-V's vertical ionisation energy, as is any that lies above that, and the others keep Hartree–Fock's energies, which are often too deep. The rates depend strongly on those levels, so they're rougher than the peak. It's the total over all the ions that a collision gives, but leaves out excitation followed by autoionisation. Orbitals of like energies are listed together. Atoms beyond Ne have that basis uncontracted, and SBKJC core potentials, after Huo and Kim (Chem. Phys. Lett. 319, 576). Ionisation from those cores is left out.", "on_G₀W₀'s_levels": "The same sum, on ωB97X-D3(BJ)'s orbitals in that basis, with their binding energies from PySCF's G₀W₀ (density-fitted, by analytic continuation), and with no level moved. Each estimates a band of the photoelectron spectrum, without spin–orbit coupling, though beyond about 20 eV a real band often breaks up into satellites. Levels that DFT puts deeper than 40 eV only keep DFT's energies, and are marked so. A level's make-up is Löwdin's, in the free atoms' orbitals.", "dipole_and_polarisability": "ωB97M-V without its VV10 term, in PySCF, with all electrons in x2c-TZVPPall and diffuse functions. The polarisability is the electronic part alone, from the dipole in small static fields."}, "checks_against_measurements": ["On 13 measured peak cross sections of main-group molecules (etchants, CO2 and halides of Si, Ga, Ge and Sn), BEB on Hartree–Fock's levels is off by a mean of 1.54 Å² (20.6%), and it misses the limits that were set beforehand (20% in values, 50% in their differences, and 85% of those with the right sign). Its mean signed error is -9.8%, and its largest is 3.71 Å². Its differences between related molecules are 38% off, and 10 of the 11 that are clearly not zero have the right sign. On those 13, BEB on G₀W₀'s levels is off by 22.7%, and misses the limits too. On 7 more (alcohols, oxides of nitrogen and C2H2), which are too few to judge, the two are off by 12.5% and 20.6%, or 16.1% and 19.5% with a rough value for SiMe4.", "The rates, and the cross sections away from the peak, aren't checked.", "On 240 measured photoelectron bands up to 20 eV, of 50 small closed-shell molecules with no metal (matched in order), G₀W₀ is off by a mean of 0.24 eV (1.6%) and at most 1.0 eV, which passes the limit of 3% that was set beforehand. On 58 measured first bands of closed shells, many with heavy atoms, G₀W₀ is off by a mean of 0.15 eV (1.3%) and at most 0.5 eV, which passes the limit of 3% that was set beforehand. Radicals' aren't checked.", "On 16 measured polarisabilities (of hydrides, halides, three metallocenes and OsO4), ωB97M-V is off by a mean of 0.31 Å³ (3.6%), which passes the limit of 6% that was set beforehand, as do its trends. It had no case like this one, so this counts as unchecked."], "vertical_ionisation_energy_eV": {"ωB97M-V": 9.63, "PBE0-D3(BJ)": 9.41, "r²SCAN-D4": 9.24, "B2GP-PLYP-D3(BJ)": 9.58}, "Hartree–Fock_orbitals_[binding_eV,kinetic_eV,electrons]": [[10.5, 22.1, 2, "moved to the ionisation energy"], [11.7, 26.8, 4], [12.3, 24.9, 2], [12.7, 24.3, 4], [13.5, 22.7, 4], [14.2, 21.2, 2], [15.0, 25.8, 6], [15.5, 23.0, 8], [15.9, 22.4, 2], [17.6, 19.1, 2], [19.6, 15.5, 2], [25.4, 32.9, 4], [26.6, 27.8, 2], [29.8, 14.8, 4], [31.0, 12.4, 2], [305.4, 435.9, 6]], "BEB_cross_section_Å²": {"10 eV": 0.0653, "12 eV": 0.49, "15 eV": 2.5, "20 eV": 8.15, "30 eV": 16.0, "50 eV": 22.3, "70 eV": 23.4, "100 eV": 22.5, "200 eV": 17.4, "500 eV": 9.94, "1000 eV": 5.96}, "its_peak": {"eV": 70, "Å²": 23.4}, "BEB_rate_coefficient_for_Maxwellian_electrons_m³_per_s": {"kT = 2 eV": {"value": 4.1e-16, "with_the_methods'_highest_and_lowest_ionisation_energies": [4.1e-16, 4.6e-16]}, "kT = 3 eV": {"value": 3.8e-15, "with_the_methods'_highest_and_lowest_ionisation_energies": [3.8e-15, 4.1e-15]}, "kT = 5 eV": {"value": 2.8e-14, "with_the_methods'_highest_and_lowest_ionisation_energies": [2.8e-14, 2.9e-14]}, "kT = 10 eV": {"value": 1.6e-13, "with_the_methods'_highest_and_lowest_ionisation_energies": [1.6e-13, 1.6e-13]}}, "on_G₀W₀'s_levels": {"G₀W₀_levels_[binding_eV,kinetic_eV,electrons,make-up]": [[9.9, 22.7, 2, "35% Cl 3p, 24% Ge 4p"], [11.0, 27.6, 4, "65% C 2p"], [11.6, 25.2, 2, "100% Cl 3p"], [12.0, 24.5, 4, "95% Cl 3p"], [12.6, 22.8, 4, "98% Cl 3p"], [13.3, 21.4, 2, "64% Cl 3p"], [14.1, 26.5, 6, "56% C 2p, 36% H 1s"], [14.5, 23.5, 4, "36% C 2p, 32% Cl 3p"], [14.6, 22.4, 4, "40% Cl 3p, 28% C 2p"], [14.9, 22.2, 2, "51% C 2p, 28% H 1s"], [16.2, 19.5, 2, "29% C 2p, 27% Cl 3p"], [17.8, 16.0, 2, "27% Cl 3p, 22% Si 3s"], [22.3, 33.8, 4, "51% C 2s, 38% H 1s"], [23.2, 27.4, 2, "47% C 2s, 31% H 1s"], [25.1, 15.0, 4, "85% Cl 3s"], [26.1, 12.2, 2, "74% Cl 3s"], [279.5, 435.5, 6, "99% C 1s", "DFT's"]], "BEB_cross_section_Å²": {"10 eV": 0.0135, "12 eV": 0.626, "15 eV": 3.55, "20 eV": 10.1, "30 eV": 18.9, "50 eV": 25.4, "70 eV": 26.3, "100 eV": 25.0, "200 eV": 19.1, "500 eV": 10.9, "1000 eV": 6.49}, "its_peak": {"eV": 67, "Å²": 26.3}, "BEB_rate_coefficient_for_Maxwellian_electrons_m³_per_s": {"kT = 2 eV": 5.3e-16, "kT = 3 eV": 4.9e-15, "kT = 5 eV": 3.5e-14, "kT = 10 eV": 1.9e-13}, "agreement": "Its first level, at 9.91 eV, is 3% above ωB97M-V's vertical ionisation energy. Its peak is 13% above that on Hartree–Fock's levels, and its rate at kT = 3 eV is 28% above theirs."}, "in_ωB97M-V": {"dipole_moment_D": 2.82, "mean_polarisability_Å³": 20.3}, "atoms_in_ωB97X-D3(BJ)_Å": "Ge 0.000 0.000 0.000; C -1.152 -1.509 0.446; H -2.127 -1.410 -0.053; H -1.318 -1.551 1.533; H -0.690 -2.455 0.127; C -0.829 1.695 0.492; H -0.990 1.738 1.580; H -0.187 2.539 0.200; H -1.802 1.807 -0.010; C 1.761 -0.187 0.816; H 1.673 -0.194 1.913; H 2.414 0.649 0.523; H 2.235 -1.127 0.498; Cl -1.495 0.185 -3.315; Si 0.295 0.003 -2.339; Cl 1.483 1.559 -2.939; Cl 1.174 -1.730 -2.983", "run_times": ["ωB97X-D3(BJ) relaxations of a neutral species, with its vibrations, and its single points in four functionals and with spin–orbit coupling, and its ions at that structure, its Hartree–Fock orbitals and its dipole in small fields, in PySCF (17 atoms): 1,153 s on 8 vCPUs (AMD EPYC).", "ωB97X-D3(BJ) single points of a neutral and its cation, with the neutral's Hartree–Fock orbitals and G0W0 levels, in PySCF (17 atoms): 343 s on 8 vCPUs (AMD EPYC)."]}